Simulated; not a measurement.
{"material": "amorphous SiO₂/largely crystalline HfO₂ with an oxide layer of 75% Al and 25% Hg", "family": "dipole layers between amorphous silica and largely crystalline hafnia", "design": {"dopant": "Al", "codopant": "Hg", "share": 25}, "added_cations_1e14_per_cm2": {"Al": 5.44, "Hg": 1.81}, "method": "Learned potentials made this structure. NEP89 quenched the two films, and PET-MAD relaxed them, and then, with every mass set to 25 u, melted the middle of the stack at 5000 K, held it at 3200 K for 4.5 ps, cooled it to 1400 K in 9 ps and then to 100 K, and relaxed it. r²SCAN at 500 eV (PAW, Γ point, dipole correction) then relaxed it for up to 12 steps, towards 0.12 eV/Å. Atoms tagged 0 stayed where the potentials put them, and those tagged 2 moved as one body. The undoped stacks' and crystalline oxides' values were calculated beforehand in the DFT code, with the same PAW files. A threshold shift is the vacuum step of a blank, which is the same stack with a layer of HfO₂, less this stack's.", "check_against_measurements": "This method missed its check: for six elements, differences between mean shifts were 0.32 V off, where 0.25 was allowed and predicting no change gives 0.44. That supports a large change's direction, and not its size. The other quantities are unchecked. Measured with Al alone, in other stacks: +40 mV for each 10¹⁴/cm² (Suarez-Segovia et al., IEEE Electron Device Letters), and +0.12 V for 0.56 nm of its oxide (Zheng et al., IEEE Transactions on Electron Devices, 2022). No measured shift was compared for Hg.", "limits": "There is no silicon channel, gate metal or fixed charge, and the layer was put at the interface by hand. The potentials have no explicit long-range electrostatics. PET-MAD's energies favour large dipoles more than r²SCAN's do, so it probably exaggerates differences between layers. The slab's free faces can set its gap. The melt's height is fixed by an assumed volume for each oxide, which the added thickness mostly repeats.", "note": "This is one small glass. Its step scatters from glass to glass by 0.6 to 1.2 V, depending on the layer, so only the mean of many is a prediction. A state's shares are as the DFT code divides it among the atoms, and another division would give other shares.", "zero_of_the_shifts": "The blank only adds HfO₂ to HfO₂, which should shift nothing, yet its vacuum step lies 0.26 ± 0.05 V from that of the stack with no layer, for an unknown cause. So the zero of these shifts is unsure by about that much, and those from the blank were mostly more negative than the measured ones.", "threshold_shift_of_all_cells_V": {"mean": -0.363, "standard_error": 0.088, "cells": 101, "mean_from_the_stack_with_no_layer": -0.082}, "r2SCAN": {"vacuum_step_hafnia_less_silica_eV": -1.443, "slab_gap_eV": 2.555, "highest_filled_state_shares": {"O": 0.94, "Si": 0.0, "Hf": 0.06, "Al": 0.0, "Hg": 0.0}, "lowest_empty_state_shares": {"O": 0.51, "Si": 0.02, "Hf": 0.01, "Al": 0.04, "Hg": 0.42}, "threshold_shift_V": 0.166, "largest_force_left_eV_per_angstrom": 0.06, "dopants": {"Al": {"effective_coordination_number": 4.08, "oxygen_bond_angstrom": 1.784, "share_of_its_oxygens_on_Si": 0.43, "share_of_its_oxygens_on_Hf": 0.57}, "Hg": {"effective_coordination_number": 2.23, "oxygen_bond_angstrom": 2.075, "share_of_its_oxygens_on_Si": 0.8, "share_of_its_oxygens_on_Hf": 0.0}}, "Si_O_Si_bridges": 40, "oxygens_on_one_Si": 16, "O_O_bonds": 0}, "structure_from_the_learned_potentials": {"cell_angstrom": [10.5, 10.5, 29.0], "elements": "O O O O O O Si O Si Si Si O O O O O Si Si Si O O O O O O Si Si Si O O O Si O O O O Si O O O O Si O O O O Si Si O O Si Si O O Si O O O O O Si Si Si Si O O O Si O O O Si O O Hf O O Hf Hf Hf O O O Hf O O O O Hf O O O Hf O O Hf O O O O Hf O Hf O O Hf O O O O O O Hf Hf Hf O Hf Hf O O O Hf Hf O Hf O O O Hf O Hf O O O O O O O O Hf Hf O O Hf O Al O Al O O Al O Hg Al Al O O Al O O Hg O O", "tags": "0100011001001011101011011001110111101000011011110111000011000001101010102222111211211221221221212221112212222111221111111222111212112121212222111111111111111111111", "positions_angstrom": [[2.609, 7.785, 8.521], [6.496, 6.231, 11.657], [5.663, 5.964, 8.738], [4.306, 8.141, 6.573], [8.296, 1.01, 6.41], [7.864, 0.544, 13.118], [6.886, 4.506, 14.282], [8.242, 5.737, 7.733], [5.286, 4.387, 8.672], [2.982, 5.676, 13.171], [10.488, 8.053, 6.687], [6.395, 3.799, 7.663], [4.139, 1.166, 10.131], [2.153, 3.563, 5.953], [5.422, 3.995, 10.268], [8.75, 9.197, 11.508], [2.67, 1.779, 10.558], [8.825, 5.439, 6.247], [1.22, 7.331, 9.364], [3.838, 4.085, 8.01], [2.34, 1.974, 12.162], [1.83, 4.564, 12.803], [0.274, 1.742, 6.243], [6.372, 3.971, 12.831], [5.268, 0.134, 14.14], [6.728, 1.001, 6.74], [0.624, 3.317, 6.487], [4.252, 9.632, 14.813], [7.983, 7.049, 9.847], [0.012, 3.01, 10.198], [6.477, 1.127, 8.368], [5.507, 0.409, 9.511], [2.337, 7.157, 12.974], [6.569, 0.141, 10.737], [4.159, 5.352, 12.124], [6.797, 8.0, 7.757], [1.131, 4.044, 9.51], [1.538, 8.068, 6.169], [9.853, 0.628, 8.438], [2.889, 5.972, 6.498], [6.051, 10.086, 6.316], [1.86, 8.317, 14.007], [1.396, 0.869, 10.034], [4.785, 4.361, 5.593], [4.077, 9.707, 16.457], [2.501, 3.298, 9.973], [1.784, 3.012, 13.279], [10.335, 1.372, 9.827], [9.567, 6.902, 5.949], [1.199, 5.66, 9.657], [8.02, 0.096, 11.548], [8.079, 6.182, 11.209], [9.976, 4.324, 5.917], [4.895, 9.647, 8.638], [7.15, 6.618, 8.55], [6.222, 2.207, 5.756], [4.79, 8.044, 14.669], [0.906, 8.05, 10.752], [7.487, 4.775, 5.484], [0.604, 3.731, 8.042], [3.409, 4.463, 6.476], [5.507, 8.925, 7.319], [6.265, 3.812, 6.042], [5.623, 4.87, 11.653], [2.808, 9.652, 14.026], [0.049, 7.833, 8.339], [5.749, 3.981, 15.334], [2.859, 7.511, 6.938], [9.249, 6.683, 12.183], [9.984, 9.557, 6.338], [9.133, 1.133, 10.896], [9.77, 0.587, 6.831], [8.788, 3.278, 21.502], [1.795, 8.529, 21.509], [7.038, 9.943, 21.987], [3.538, 0.883, 23.516], [1.672, 5.175, 18.577], [3.508, 0.743, 17.843], [1.764, 3.259, 19.259], [5.29, 2.03, 23.09], [3.485, 5.504, 14.705], [5.644, 3.85, 17.93], [3.544, 8.574, 23.467], [8.718, 3.162, 19.414], [0.053, 9.822, 19.866], [1.791, 5.807, 21.699], [7.041, 6.134, 23.511], [0.22, 7.505, 18.626], [7.04, 4.692, 21.986], [1.791, 3.279, 21.505], [3.319, 1.941, 19.594], [5.293, 3.276, 21.503], [3.54, 9.942, 21.991], [9.041, 9.931, 17.797], [8.79, 8.527, 21.505], [3.676, 7.066, 16.247], [0.042, 6.133, 23.514], [5.289, 0.555, 21.702], [7.04, 0.884, 23.512], [3.682, 5.265, 17.111], [10.253, 5.621, 18.01], [2.581, 2.763, 14.623], [8.789, 2.03, 23.087], [3.542, 3.325, 23.461], [7.219, 0.987, 15.999], [1.792, 7.278, 23.091], [1.791, 0.557, 21.701], [0.04, 0.885, 23.514], [3.542, 6.132, 23.512], [3.6, 4.365, 19.866], [2.426, 2.63, 17.417], [1.911, 7.724, 15.501], [0.04, 9.944, 21.99], [3.541, 4.692, 21.985], [9.002, 8.503, 19.364], [7.022, 4.267, 19.943], [6.534, 5.756, 18.288], [3.704, 3.568, 16.019], [8.321, 6.733, 18.581], [3.394, 9.878, 19.716], [2.941, 7.478, 18.156], [5.291, 7.279, 23.087], [1.79, 2.03, 23.089], [0.04, 8.575, 23.465], [7.007, 10.445, 17.859], [0.05, 4.618, 16.308], [8.316, 4.18, 17.664], [8.79, 0.554, 21.699], [1.851, 8.818, 19.226], [5.289, 8.527, 21.502], [6.886, 2.844, 16.623], [7.238, 9.503, 19.616], [5.291, 5.804, 21.697], [10.494, 2.054, 18.973], [7.038, 8.576, 23.462], [4.727, 1.937, 16.54], [7.04, 3.327, 23.463], [5.408, 0.882, 18.706], [0.037, 3.326, 23.46], [0.04, 4.694, 21.987], [8.791, 7.279, 23.09], [8.791, 5.806, 21.699], [1.564, 10.33, 17.797], [5.127, 2.793, 19.555], [8.32, 4.616, 10.832], [6.955, 0.028, 14.515], [5.058, 6.389, 19.231], [9.957, 3.237, 15.427], [5.867, 6.876, 16.692], [0.145, 2.856, 13.726], [10.445, 0.545, 18.025], [7.152, 6.07, 14.395], [9.365, 3.65, 12.23], [3.413, 5.824, 18.784], [10.088, 8.19, 11.89], [10.222, 4.508, 19.76], [7.321, 9.0, 15.329], [6.484, 7.496, 15.156], [0.361, 8.864, 13.5], [10.127, 1.546, 16.177], [10.299, 0.034, 14.756], [8.154, 3.572, 14.943], [7.65, 1.775, 18.429]]}, "structure_after_r2SCAN": {"cell_angstrom": [10.5, 10.5, 29.0], "elements": "O O O O O O Si O Si Si Si O O O O O Si Si Si O O O O O O Si Si Si O O O Si O O O O Si O O O O Si O O O O Si Si O O Si Si O O Si O O O O O Si Si Si Si O O O Si O O O Si O O Hf O O Hf Hf Hf O O O Hf O O O O Hf O O O Hf O O Hf O O O O Hf O Hf O O Hf O O O O O O Hf Hf Hf O Hf Hf O O O Hf Hf O Hf O O O Hf O Hf O O O O O O O O Hf Hf O O Hf O Al O Al O O Al O Hg Al Al O O Al O O Hg O O", "tags": "0100011001001011101011011001110111101000011011110111000011000001101010102222111211211221221221212221112212222111221111111222111212112121212222111111111111111111111", "positions_angstrom": [[2.609, 7.785, 8.521], [6.414, 5.934, 11.759], [5.663, 5.964, 8.738], [4.306, 8.141, 6.573], [8.296, 1.01, 6.41], [7.853, 0.137, 13.118], [6.728, 3.862, 14.221], [8.242, 5.737, 7.733], [5.286, 4.387, 8.672], [2.871, 5.219, 13.15], [10.488, 8.053, 6.687], [6.395, 3.799, 7.663], [4.174, 1.115, 10.129], [2.153, 3.563, 5.953], [5.428, 3.852, 10.196], [8.817, 9.042, 11.334], [2.676, 1.654, 10.51], [8.825, 5.439, 6.247], [1.233, 7.266, 9.335], [3.838, 4.085, 8.01], [2.31, 1.673, 12.109], [1.682, 4.149, 12.793], [0.274, 1.742, 6.243], [6.28, 3.5, 12.703], [5.207, -0.488, 14.044], [6.728, 1.001, 6.74], [0.624, 3.317, 6.487], [4.195, 9.029, 14.748], [7.879, 6.918, 9.934], [0.032, 2.926, 10.193], [6.477, 1.127, 8.368], [5.537, 0.381, 9.506], [2.232, 6.691, 12.911], [6.613, 0.053, 10.704], [4.071, 4.923, 12.126], [6.797, 8.0, 7.757], [1.155, 3.973, 9.513], [1.538, 8.068, 6.169], [9.853, 0.628, 8.438], [2.889, 5.972, 6.498], [6.051, 10.086, 6.316], [1.773, 7.836, 13.957], [1.41, 0.774, 9.931], [4.785, 4.361, 5.593], [4.033, 9.05, 16.41], [2.507, 3.198, 9.988], [1.633, 2.594, 13.248], [10.35, 1.296, 9.835], [9.567, 6.902, 5.949], [1.25, 5.595, 9.633], [8.055, -0.087, 11.501], [7.974, 5.97, 11.243], [9.976, 4.324, 5.917], [4.895, 9.647, 8.638], [7.15, 6.618, 8.55], [6.222, 2.207, 5.756], [4.663, 7.432, 14.582], [0.916, 7.91, 10.754], [7.487, 4.775, 5.484], [0.604, 3.731, 8.042], [3.409, 4.463, 6.476], [5.507, 8.925, 7.319], [6.265, 3.812, 6.042], [5.563, 4.558, 11.656], [2.74, 9.146, 13.999], [0.049, 7.833, 8.339], [5.547, 3.285, 15.192], [2.859, 7.511, 6.938], [9.139, 6.503, 12.2], [9.984, 9.557, 6.338], [9.178, 1.016, 10.949], [9.77, 0.587, 6.831], [8.485, 2.482, 21.408], [1.492, 7.733, 21.415], [6.735, 9.146, 21.894], [3.235, 0.087, 23.422], [1.399, 4.51, 18.52], [3.234, 0.063, 17.784], [1.483, 2.572, 19.154], [4.987, 1.234, 22.996], [3.357, 4.985, 14.672], [5.372, 3.2, 17.779], [3.241, 7.778, 23.373], [8.452, 2.45, 19.318], [-0.23, 8.994, 19.849], [1.488, 5.011, 21.606], [6.738, 5.337, 23.418], [-0.083, 6.87, 18.352], [6.737, 3.896, 21.892], [1.488, 2.483, 21.411], [3.044, 1.262, 19.498], [4.99, 2.48, 21.409], [3.236, 9.146, 21.897], [8.77, 9.352, 17.72], [8.487, 7.731, 21.412], [3.525, 6.485, 16.216], [-0.261, 5.337, 23.42], [4.986, -0.241, 21.608], [6.738, 0.088, 23.418], [3.452, 4.657, 17.052], [9.982, 4.954, 17.93], [2.361, 2.259, 14.605], [8.486, 1.234, 22.993], [3.238, 2.529, 23.367], [7.046, 0.303, 15.942], [1.489, 6.482, 22.998], [1.488, -0.239, 21.607], [-0.263, 0.089, 23.42], [3.239, 5.335, 23.418], [3.331, 3.667, 19.761], [2.191, 1.979, 17.329], [1.797, 7.217, 15.433], [-0.263, 9.148, 21.896], [3.238, 3.896, 21.892], [8.733, 7.832, 19.236], [6.708, 3.522, 19.833], [6.269, 5.086, 18.222], [3.539, 2.947, 16.011], [8.076, 5.982, 18.59], [3.071, 9.188, 19.566], [2.683, 6.818, 18.096], [4.988, 6.483, 22.994], [1.487, 1.234, 22.996], [-0.264, 7.779, 23.371], [6.682, 9.781, 17.794], [-0.192, 4.023, 16.207], [8.067, 3.468, 17.571], [8.487, -0.242, 21.605], [1.516, 8.153, 19.089], [4.986, 7.731, 21.409], [6.666, 2.162, 16.527], [6.942, 8.754, 19.48], [4.988, 5.008, 21.603], [10.206, 1.367, 18.78], [6.735, 7.78, 23.368], [4.51, 1.255, 16.488], [6.737, 2.53, 23.37], [5.117, 0.185, 18.681], [-0.266, 2.53, 23.367], [-0.263, 3.898, 21.893], [8.488, 6.483, 22.997], [8.488, 5.01, 21.606], [1.253, 9.694, 17.651], [4.868, 2.131, 19.433], [8.277, 4.431, 10.818], [6.892, -0.593, 14.405], [4.792, 5.71, 19.149], [9.74, 2.671, 15.305], [5.702, 6.282, 16.625], [-0.014, 2.398, 13.625], [10.156, 0.01, 17.636], [7.048, 5.4, 14.431], [9.29, 3.429, 12.207], [3.13, 5.161, 18.718], [10.037, 7.938, 11.797], [9.964, 3.774, 19.684], [7.256, 8.328, 15.074], [6.346, 6.866, 15.065], [0.3, 8.429, 13.429], [9.916, 0.969, 16.018], [10.159, -0.48, 14.573], [7.958, 2.891, 14.854], [7.311, 1.11, 18.366]]}, "run_times": ["melt and quench of 2 cells with the learned potential PET-MAD, 64 runs (163 atoms): 2,232 to 5,127 s each on 4 vCPUs (AMD EPYC, Intel Xeon).", "r²SCAN relaxation, 123 runs (163 atoms): 96 to 1,731 s each on 16 vCPUs (AMD EPYC, Intel Xeon).", "HSE06 single point, 3 runs (163 atoms): 412 to 767 s each on 16 vCPUs (AMD EPYC, Intel Xeon)."]}